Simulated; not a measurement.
{"formula": "NaTlCuCl6", "space_group": "C2", "property": "effective masses", "method": {"name": "r²SCAN+rVV10 without spin–orbit coupling or phonons, as the bare bands' conductivity masses, averaged over each edge's carriers at 300 K", "program": "The DFT code and BoltzTraP2 26.3.1"}, "notes": ["A carrier's mass is the harmonic mean over directions.", "The distance to the next band is the least at one k-point, among the states within 0.1 eV of the edge.", "The moments are held in their order, which a real crystal may have lost at 300 K. Another order, even of nearly the same energy, can halve or double a heavy mass.", "Values are capped at 50 mₑ. A heavier mass is only rough, and the interpolation's noise can make it far too light.", "The remaining notes are on the crystal's structure and ground state.", "r²SCAN binds monovalent Cu in halides too weakly against divalent Cu and the metal, by 0.3 to 0.5 eV for each Cu atom in our tests against measurement. So it makes the real CuCl, CuBr and CuI unstable, and halides with less Cu too stable.", "Without a U, the gap in r²SCAN+rVV10 of a compound with moments on an open d shell can be several times too narrow.", "r²SCAN+rVV10 can choose the wrong magnetic order, or give one to a crystal that really has none."], "caution": "Some of these results are doubtful; see the notes after them.", "structure": {"cell": {"a": 6.732, "b": 10.672, "c": 6.075, "beta": 94.03}, "sites": [["Na", "2a", 0, 0, 0], ["Tl", "2b", 0, 0.6706, 0.5], ["Cu", "2b", 0, 0.3239, 0.5], ["Cl", "4c", 0.1361, 0.4783, 0.7335], ["Cl", "4c", 0.1642, 0.1736, 0.7162], ["Cl", "4c", 0.1832, 0.8194, 0.7604]], "relaxed_in": "r²SCAN+rVV10", "starting_structure": "a calculated one from the Alexandria database"}, "values": {"electron_mass_mₑ": 17, "electron_masses_by_direction_mₑ": {"along b": 5.9, "at 10° from the normal to the ab plane": "over 50", "at 10° from a": "over 50"}, "electron_density_of_states_mass_mₑ": 15, "effective_density_of_conduction_states_at_300_K_per_cm3": 1.4e+21, "distance_to_the_next_conduction_band_of_its_spin_eV": 0.81, "hole_mass_mₑ": 4.1, "hole_masses_by_direction_mₑ": {"at 3° from [10−1]": 1.4, "at 9° from [101]": "over 50", "along b": "over 50"}, "hole_density_of_states_mass_mₑ": 8.3, "effective_density_of_valence_states_at_300_K_per_cm3": 6e+20, "distance_to_the_next_valence_band_of_its_spin_eV": 0.22}, "ground_state": {"method": "r²SCAN+rVV10", "program": "dft", "energy_above_hull_meV_per_atom": 17, "magnetic_order": "antiferromagnetic"}, "notes_on_the_results": {"notes": ["Electrons: 5.91 mₑ along b, 98 at 10° from the normal to the ab plane and 510 at 10° from a, with a harmonic mean of 16.6. Their density-of-states mass, with all bands and valleys, is 14.9 mₑ. At the edge's own wavevector, the next band of its spin lies 1.39 eV higher. Among the states within 0.1 eV of the edge, that vertical distance falls to about 0.81 eV.", "Holes: 1.43 mₑ at 3° from [10−1], 53 at 9° from [101] and 190 along b, with a harmonic mean of 4.14. Their density-of-states mass, with all bands and valleys, is 8.34 mₑ. At the edge's own wavevector, the next band of its spin lies 0.37 eV lower. Among the states within 0.1 eV of the edge, that vertical distance falls to about 0.22 eV.", "HSE06 puts a band edge in another valley, so the masses may differ from these.", "The gap of these bands, 1.03 eV, is well under HSE06's, 2.98, but HSE06 can overstate the gaps of such compounds, so either may be the nearer.", "The magnetic cell is twice as large as the crystal's primitive cell. That folds the bands, so the next band can be the same one, brought from another wavevector.", "The remaining notes are on the crystal's structure and ground state.", "The crystal's relaxation began in space group P312 with 9 atoms in the primitive cell, and didn't keep that symmetry."], "on_the_method": {"known_error": "We have no test on magnets or on bands as narrow as its electrons' and holes', whose masses depend strongly on the functional, and whose real carriers often hop as small polarons."}}, "run_times": {"this_property": ["r²SCAN+rVV10 single point with band energies, 6 runs (18 atoms, 90 k-points, spin-polarised): from 30 s (bands at 2 k-points) to 3.3 min (bands at 320 k-points) on 16 vCPUs (Intel Xeon), summing to 11 min.", "BoltzTraP2, band interpolation and Boltzmann transport (18 atoms, 8 bands, 416 irreducible k-points): 5 s on 4 vCPUs (AMD EPYC).", "Together these used 2.9 vCPU-hours."]}}